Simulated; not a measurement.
{"formula": "Ir5In2Sn5", "space_group": "I4mm", "property": "plasma frequency and Fermi velocity", "method": {"name": "r²SCAN", "program": "The DFT code and BoltzTraP2 26.3.1", "known_error": "In our tests on 28 metals, its plasma frequencies missed the measured ones by 13% in the median and were mostly too high, most of all in the magnets Fe and FeSn, at 1.7 and 2.6 times the measured."}, "notes": ["BoltzTraP2 interpolated the bands from 1503 irreducible k-points. The sums over the Fermi surface are at 300 K, without spin–orbit coupling. The plasma frequency is Drude's, unscreened. All electrons are taken to have one mean free path λ, which isn't calculated. Correlations that make electrons heavier are left out."], "values": {"plasma_frequency_eV": 2.64, "rms_fermi_velocity_1e5_m_per_s": 3.0, "resistivity_times_mean_free_path_1e-16_ohm_m2": 24.1, "lowest_plasma_frequency_eV": 2.57, "highest_plasma_frequency_eV": 2.68, "resistivity_times_mean_free_path_along_best_axis_1e-16_ohm_m2": 23.9, "resistivity_times_mean_free_path_along_worst_axis_1e-16_ohm_m2": 24.5}, "structure": {"cell": {"a": 8.595, "c": 6.467}, "sites": [["Ir", "2a", 0, 0, 0], ["Ir", "8d", 0.2375, 0, 0.3194], ["In", "4b", 0, 0.5, 0.0798], ["Sn", "2a", 0, 0, 0.6017], ["Sn", "8c", 0.2167, 0.2167, 0.991]], "relaxed_in": "r²SCAN", "starting_structure": "a calculated one, made by putting other elements into a structure from the Materials Project or the Crystallography Open Database and relaxing it with the learned potential PET-OMat"}, "ground_state": {"method": "r²SCAN", "program": "dft", "energy_above_hull_meV_per_atom": 29, "magnetic_order": "none"}, "notes_on_the_results": {"notes": ["The plasma frequency is 2.68 eV in the ab plane and 2.57 along c, with a root mean square of 2.64. On their own k-mesh, these sums have 0.59 states per eV and atom at the Fermi level.", "The resistivity times λ is 23.9 × 10⁻¹⁶ Ω m² in the ab plane and 24.5 along c, with a harmonic mean of 24.1."]}, "run_times": {"this_property": ["r²SCAN single point with band energies (12 atoms, 192 k-points, bands at 40 k-points): 30 s on 4 vCPUs (AMD EPYC).", "r²SCAN single point with band energies, 9 runs (12 atoms, 192 k-points): from 16 s (bands at 94 k-points) to 55 s (bands at 752 k-points) on 16 vCPUs (AMD EPYC), summing to 6.1 min.", "BoltzTraP2, band interpolation and Boltzmann transport, 5 runs (12 atoms, 3 bands): from 3 s (40 irreducible k-points) to 21 s (1,503 irreducible k-points) on 4 vCPUs (AMD EPYC), summing to 36 s.", "Together these used 1.7 vCPU-hours."]}}